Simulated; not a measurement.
{"material": "amorphous As₂₆Se₄₁S₃₃", "nominal_atomic_percent": {"As": 26.0, "S": 33.0, "Se": 41.0}, "how_its_cells_were_made": "A learned potential (a NEP) cooled 6 melts of about 100 atoms (starting temperature 1200 K) at 0.7 K/ps, under 0.3 GPa, and another, PET-MAD, annealed them. VASP, in r²SCAN+rVV10 without spin, then relaxed each glass's atoms and volume at 0 K. The melts were cooled under a load, which was chosen to bring six trial glasses near their measured densities. So fast a quench leaves more disorder than a real glass has, and the composition may really crystallise or unmix.", "cell": "Number 3 of 6. One cell's values scatter about the glass's.", "atoms_in_the_cell": {"As": 26, "S": 33, "Se": 41}, "structure": {"method": "A learned potential's quench, last relaxed in r²SCAN+rVV10 by our DFT code.", "cubic_cell_side_angstrom": 14.244, "positions_angstrom": {"As": [[5.73, 0.58, 11.11], [13.32, 1.32, 6.2], [12.39, 4.01, 7.74], [4.7, 3.92, 10.81], [4.95, 9.73, 3.34], [2.49, 10.42, 5.66], [12.18, 13.72, 11.18], [2.63, 0.16, 11.93], [2.65, 1.76, 6.81], [7.41, 7.61, 9.99], [4.07, 4.29, 1.44], [9.9, 13.58, 7.78], [1.17, 8.51, 3.11], [1.54, 7.46, 10.85], [13.14, 6.08, 3.47], [4.77, 9.91, 13.43], [7.71, 4.38, 13.0], [0.38, 10.68, 10.71], [8.54, 11.81, 4.87], [11.4, 5.19, 13.79], [13.87, 12.51, 4.65], [5.54, 3.18, 4.28], [12.83, 6.02, 10.82], [8.95, 5.38, 7.98], [7.1, 9.94, 7.79], [8.83, 12.68, 11.12]], "S": [[4.24, 0.65, 5.62], [4.42, 1.32, 12.83], [1.58, 2.11, 11.04], [6.54, 1.9, 1.08], [11.63, 11.97, 9.73], [7.41, 1.76, 6.95], [0.48, 1.4, 9.47], [10.32, 3.65, 8.55], [4.38, 5.38, 12.55], [11.08, 12.46, 14.14], [7.93, 2.23, 13.89], [0.85, 0.45, 0.77], [11.34, 7.49, 3.04], [12.58, 10.67, 4.31], [9.49, 6.73, 9.68], [12.2, 3.21, 5.63], [1.41, 10.16, 12.71], [6.85, 7.67, 7.75], [9.27, 8.03, 12.56], [0.65, 12.71, 10.27], [10.22, 6.33, 6.34], [3.92, 13.81, 10.15], [7.0, 3.99, 10.86], [13.84, 7.72, 12.0], [7.91, 9.83, 9.91], [11.64, 3.77, 1.34], [12.7, 1.3, 9.89], [3.76, 9.0, 6.97], [4.8, 4.74, 7.38], [8.7, 5.96, 1.26], [3.15, 11.1, 12.21], [3.9, 2.54, 2.88], [2.4, 5.19, 12.95]], "Se": [[3.8, 8.25, 0.36], [5.75, 0.31, 7.2], [9.02, 0.69, 5.92], [12.23, 0.07, 4.48], [4.3, 5.76, 9.27], [8.09, 9.14, 13.88], [8.78, 9.56, 4.03], [11.52, 1.7, 0.64], [13.93, 12.26, 7.06], [2.09, 3.58, 0.25], [1.14, 1.63, 4.96], [6.8, 13.01, 12.33], [7.51, 2.41, 3.04], [7.83, 12.97, 8.89], [6.41, 11.11, 2.03], [2.98, 4.12, 6.29], [10.32, 11.6, 6.49], [10.08, 11.17, 1.4], [0.2, 12.59, 1.42], [0.43, 6.71, 1.68], [9.96, 4.1, 12.22], [13.46, 9.88, 2.47], [12.24, 10.23, 10.94], [1.38, 9.24, 9.15], [13.22, 4.31, 12.47], [0.13, 7.49, 5.02], [6.7, 8.77, 4.76], [9.96, 0.54, 11.31], [9.52, 12.92, 2.92], [7.08, 7.46, 1.09], [4.73, 10.33, 8.43], [4.67, 11.86, 0.68], [4.23, 11.65, 4.61], [13.2, 11.75, 13.86], [0.62, 5.6, 9.56], [5.64, 5.58, 3.68], [12.2, 6.36, 7.29], [13.53, 1.27, 13.73], [2.05, 12.22, 7.17], [3.4, 5.98, 3.06], [9.59, 6.14, 3.28]]}}, "density": {"method": "The volume that VASP's r²SCAN+rVV10 gave after the learned potential's quench.", "known_error": "It was about 4% under the measured density in 32 chalcogenide glasses and films.", "g_per_cm3": 3.59}, "thermal_conductivity": {"method": "Calculated by the harmonic theory of Allen and Feldman, in r²SCAN+rVV10 without spin, by our plane-wave PAW DFT code. That relaxed the cell's atoms again at its volume, to 0.003 eV/Å, and found its force constants by perturbation theory, at 300 eV and Γ. They were interpolated to 4×4×4 wavevectors. The long-ranged forces of the Born charges are left out in this cell, where the filled and empty levels at that k-point, which may be a defect's, lie within 0.5 eV, and the levels there are smeared by 0.05 eV. A mode's diffusivity sums its couplings to the others by the heat flux, and we gave that sum's delta function a Gaussian's standard deviation of 0.46 meV, which is four spacings of the lower half of the modes. The modes have Bose–Einstein statistics, and the structure is frozen at every temperature. Anharmonicity, the long free paths of sound waves, any electrons' heat and a film's interfaces are left out.", "known_error": "It usually reads low, and it failed its check on changes. For about 35 chalcogenide glasses and films at room temperature, it gave a median of about 0.75 of the measured value, and 0.6 to 1.15 for eight in ten. Most bulk selenides read about 0.7, as did Ge₂Sb₂Te₅, the best-measured film, while one laboratory's films and two Te-rich glasses mostly read high. It followed the changes among bulk Ge–Ga–Se glasses, but among like tellurides it did worse than assuming none. Other temperatures are unchecked, and many such glasses soften or crystallise below 600 K.", "at_300_k_w_per_m_k": 0.141, "along_x_y_and_z_at_300_k_w_per_m_k": [0.156, 0.132, 0.134], "by_temperature_w_per_m_k": {"100 K": 0.13, "150 K": 0.136, "200 K": 0.139, "250 K": 0.14, "300 K": 0.141, "400 K": 0.142, "500 K": 0.142, "600 K": 0.142}}, "run_times": ["r²SCAN+rVV10 relaxation, perturbation theory and Allen–Feldman sums in our DFT code (100 atoms): 902 s on 16 vCPUs (AMD EPYC)."]}